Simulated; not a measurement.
{"subject": "Segregation of Rh to the coincidence interface of Cu(111) with β-Si3N4(0001)", "series": ["Guests at the coincidence interface of Cu(111) with β-Si3N4(0001), in which the guest changes", "Rh at the interfaces of Cu (fcc), in which the other material or the faces that meet changes"], "method": "Plane-wave PAW r²SCAN, at a cutoff of 510 eV, with no spin–orbit coupling, zero-point energy or entropy. The periodic cell has 116 sites and one guest for every 0.50 nm² of the interface, 7.6 Å from its images. Its size is fixed, and its second interface, whose atoms are held, is 14.0 Å away across the Cu. The learned potential PET-MAD proposed forms at the interface from 20 starts. r²SCAN relaxed 6 of those forms, mostly the likeliest to be lowest. The perfect crystal, in a cell of 108 sites, was searched likewise. The starts had the guest both on sites and in holes, and an atom that it replaces goes to the perfect crystal. A guest beside a vacancy wasn't tried, and a large one may lie lower there. Nor was it tried on the sites of the Si3N4 or inside that, where it may lie lower. Relaxations ran to 0.015 eV/Å, looser than the program's default, on 6 k-points with a Gaussian smearing of 0.25 eV. Each energy is a single point on 42 k-points, at a smearing of 0.15 eV, with a search for lower electronic states, extrapolated to no smearing. In those the program solves a few k-points and interpolates to the rest, which isn't its default, and the search's trials take a coarser mesh. The other cells' meshes are about as dense. The other methods are such single points on r²SCAN's lowest structures, scaled to their own volume of Cu: PBEsol (480 eV, lengths × 0.9964) and RPBE (480 eV, lengths × 1.0269). Neighbours are an element's atoms up to 1.25 times as far as its nearest. A segregation energy is a form's energy less that of the guest's lowest form in the perfect crystal, so a negative one means that the interface binds it. Whether the guest would dissolve or precipitate isn't tested.", "known_errors": "In our tests on 6 cases at interfaces, twice the area moved the lowest segregation energy by 0.04 eV on average (8% of the mean size, and at most 0.11 eV), and the change in the work of separation by 0.07 eV on average (8% of the mean size, and at most 0.18 eV). Harder searches on other potentials found a form over 0.05 eV lower, in the bulk or at the interface, in none of 20 random cases, and on the faces in 4 of 20. None of those tests had a compound wire or SiO2. ", "lab_check": "Too few measurements could be compared to pass or fail our segregation energies at interfaces. Against the only one, a loosely measured enthalpy at Al's interface with Al₂O₃, r²SCAN bound the guest too weakly, by 57% of the measured size.", "clean_interface": {"method": "r²SCAN", "surface_cells_of_wire_and_partner": [9, 1], "angle_between_their_shortest_lattice_vectors_deg": 0.0, "wire_strain_percent": 0, "partner_principal_strains_percent": [-0.3, -0.3], "wire_thickness_A": 14.0, "partner_thickness_A": 11.8, "wire_atoms_in_a_full_layer": 9, "wire_atoms_added_at_the_interface": -3, "wires_outer_layers": [{"atoms": 6, "spacing_from_the_partners_first_layer_A": 1.36}], "pairs_across_the_interface": {"Cu-N": {"shortest_A": 2.0, "within_2.44_A": {"pairs_per_nm2": 12.0, "mean_A": 2.01}}, "Cu-Si": {"shortest_A": 2.43, "within_2.92_A": {"pairs_per_nm2": 12.0, "mean_A": 2.51}}}, "work_of_separation_J_m2": 2.74, "parted_face": "The faces keep the interface's own arrangement or number of atoms, so they aren't both perfect.", "work_of_adhesion_against_a_perfect_face_J_m2": 2.17, "work_of_parting_one_layer_within_the_wire_J_m2": 2.68, "found_by": "learned potentials' searches over translations and the number of the wire's atoms, with the lowest forms relaxed in r²SCAN. The orientation and termination were chosen, and the interface was kept sharp."}, "in_the_perfect_crystal": [{"form": "in place of Cu", "r²SCAN": {"site_without_the_guest": {"neighbours": "12 Cu at a mean 2.53 Å", "Voronoi_volume_A3": 11.4}, "guest_to_neighbours_A": {"Cu": [2.56, 2.56, 2.56, 2.56, 2.56, 2.56, 2.56, 2.56, 2.56, 2.56, 2.56, 2.56]}, "guest_Voronoi_volume_A3": 11.8, "largest_move_of_the_host_A": 0.03, "guest_Bader_charge_e": -0.43, "guest_Hirshfeld_moment_muB": 0.0}, "PBEsol": {"guest_Hirshfeld_moment_muB": 0.0}, "RPBE": {"guest_Hirshfeld_moment_muB": 0.0}}], "at_the_interface": [{"form": "in place of Cu, 0.7 Å from the plane", "such_places_per_nm2": 6.02, "r²SCAN": {"site_without_the_guest": {"neighbours": "1 N at a mean 2.00 Å, 7 Cu at a mean 2.52 Å and 2 Si at a mean 2.69 Å", "Voronoi_volume_A3": 12.2}, "guest_to_neighbours_A": {"N": [2.1], "Si": [2.35], "Cu": [2.49, 2.5, 2.52, 2.55, 2.57, 2.63, 2.63]}, "guest_Voronoi_volume_A3": 12.6, "largest_move_of_the_host_A": 0.15, "guest_Bader_charge_e": -0.43, "guest_Hirshfeld_moment_muB": 0.0, "segregation_energy_eV": -0.31}, "PBEsol": {"guest_Hirshfeld_moment_muB": 0.0}, "RPBE": {"guest_Hirshfeld_moment_muB": 0.0}}, {"form": "in place of Cu, 2.7 Å from the plane", "such_places_per_nm2": 6.02, "r²SCAN": {"site_without_the_guest": {"neighbours": "11 Cu at a mean 2.53 Å", "Voronoi_volume_A3": 12.3}, "guest_to_neighbours_A": {"Cu": [2.44, 2.52, 2.52, 2.56, 2.57, 2.59, 2.6, 2.6, 2.6, 2.61, 2.61]}, "guest_Voronoi_volume_A3": 12.8, "largest_move_of_the_host_A": 0.11, "guest_Bader_charge_e": -0.4, "guest_Hirshfeld_moment_muB": 0.0, "segregation_energy_eV": -0.13}}, {"form": "in place of Cu, 2.7 Å from the plane (the tightest site)", "such_places_per_nm2": 6.02, "r²SCAN": {"site_without_the_guest": {"neighbours": "12 Cu at a mean 2.53 Å", "Voronoi_volume_A3": 11.4}, "guest_to_neighbours_A": {"Cu": [2.52, 2.53, 2.53, 2.54, 2.54, 2.56, 2.56, 2.56, 2.57, 2.58, 2.58, 2.59]}, "guest_Voronoi_volume_A3": 11.8, "largest_move_of_the_host_A": 0.07, "guest_Bader_charge_e": -0.46, "guest_Hirshfeld_moment_muB": 0.0, "segregation_energy_eV": -0.04}}, {"form": "in place of Cu, 0.7 Å from the plane", "such_places_per_nm2": 6.02, "r²SCAN": {"site_without_the_guest": {"neighbours": "1 N at a mean 2.01 Å, 7 Cu at a mean 2.57 Å and 3 Si at a mean 2.94 Å", "Voronoi_volume_A3": 12.8}, "guest_to_neighbours_A": {"N": [2.15], "Si": [2.41], "Cu": [2.46, 2.5, 2.55, 2.63, 2.63, 2.68, 2.79]}, "guest_Voronoi_volume_A3": 13.1, "largest_move_of_the_host_A": 0.27, "guest_Bader_charge_e": -0.28, "guest_Hirshfeld_moment_muB": 0.0, "segregation_energy_eV": 0.01}}, {"form": "in place of Cu, 2.8 Å from the plane (the roomiest site)", "such_places_per_nm2": 6.02, "r²SCAN": {"site_without_the_guest": {"neighbours": "10 Cu at a mean 2.51 Å", "Voronoi_volume_A3": 13.0}, "guest_to_neighbours_A": {"Cu": [2.51, 2.52, 2.53, 2.53, 2.55, 2.55, 2.56, 2.57, 2.57, 2.6]}, "guest_Voronoi_volume_A3": 13.6, "largest_move_of_the_host_A": 0.08, "guest_Bader_charge_e": -0.39, "guest_Hirshfeld_moment_muB": 0.0, "segregation_energy_eV": 0.25}}, {"form": "interstitial, 1.1 Å from the plane", "such_places_per_nm2": 2.01, "r²SCAN": {"nearest_site_of_the_clean_cell_A": 1.6, "guest_to_neighbours_A": {"N": [2.06], "Cu": [2.44, 2.45, 2.45, 2.74, 2.74, 2.75], "Si": [2.52, 2.52, 2.52]}, "guest_Voronoi_volume_A3": 13.1, "largest_move_of_the_host_A": 0.46, "guest_Bader_charge_e": -0.31, "guest_Hirshfeld_moment_muB": 0.0, "segregation_energy_eV": 0.65}}], "lowest_form": {"segregation_energy_eV": {"r²SCAN": -0.31, "PBEsol": -0.3, "RPBE": -0.3}, "agreement": "The methods agree on the sign. In r²SCAN, PBEsol and RPBE the interface binds the guest. They span 0.01 eV, or 3% of the largest."}, "cohesion": {"method": "The cell is parted between its two materials by 13 Å of vacuum, with a dipole correction, and relaxed. The change in the work of separation is the guest's energy on the faces less that in its lowest form at the interface (Rice and Wang's measure), so a positive one strengthens it and a negative one embrittles it. This is ideal brittle parting, with no plasticity, and it matters only as far as the guest gathers there. r²SCAN relaxed 6 of the potential's forms on the faces. Some places that would also draw an added Cu atom out of the perfect crystal aren't counted for an added guest. The two materials stay joined at the cell's second interface.", "lab_check": "This sort missed its lab check, of the sign of a guest's effect on adhesion. With the guest in the lowest form that counted on either face, r²SCAN (in some cases r²SCAN+rVV10) had the right sign in 12 of 13 cases where it lowers a measured adhesion, and in 6 of 11 where it raises one (3 of 11 before we found values on oxides' faces unsound, and stopped counting them). With the guest kept on the wire's face those were 9 of 13 and 9 of 11. Most of the measurements are loose, and a bare face can be far more reactive than a real one.", "doubts": ["Some of these results are doubtful; see the notes after them."], "with_the_guest_on_the_face_of_the_wire": {"form": "in place of Cu, 2.0 Å beneath the outermost plane of the face of Cu", "r²SCAN": {"site_without_the_guest": {"neighbours": "12 Cu at a mean 2.51 Å", "Voronoi_volume_A3": 11.2}, "guest_to_neighbours_A": {"Cu": [2.49, 2.5, 2.5, 2.53, 2.54, 2.55, 2.55, 2.56, 2.56, 2.58, 2.58, 2.58]}, "guest_Voronoi_volume_A3": 11.6, "largest_move_of_the_host_A": 0.07, "guest_Bader_charge_e": -0.43, "guest_Hirshfeld_moment_muB": 0.0, "change_in_work_function_eV": 0.02, "segregation_energy_eV": 0.07}, "PBEsol": {"guest_Hirshfeld_moment_muB": 0.0}, "RPBE": {"guest_Hirshfeld_moment_muB": 0.0}, "change_in_work_of_separation_eV_per_guest": {"r²SCAN": 0.38, "PBEsol": 0.38, "RPBE": 0.34}, "at_this_coverage": {"r²SCAN": {"J_m2": 0.12, "percent_of_the_clean_work": 4.5}}, "agreement": "The methods agree on the sign. In r²SCAN, PBEsol and RPBE it raises the work of separation of the interface. They span 0.04 eV, or 11% of the largest."}, "with_the_guest_on_the_face_of_the_other_material": {"form": "added, 0.3 Å beyond the outermost plane of the face of Si3N4", "r²SCAN": {"guest_to_neighbours_A": {"N": [2.05, 2.35, 2.37], "Si": [2.42, 2.51]}, "largest_move_of_the_host_A": 0.35, "guest_Bader_charge_e": 0.31, "guest_Hirshfeld_moment_muB": 0.92, "change_in_work_function_eV": -0.26, "segregation_energy_eV": 0.71}, "PBEsol": {"guest_Hirshfeld_moment_muB": 0.73}, "RPBE": {"guest_Hirshfeld_moment_muB": 0.82}, "change_in_work_of_separation_eV_per_guest": {"r²SCAN": 1.02, "PBEsol": 1.07, "RPBE": 1.35}, "at_this_coverage": {"r²SCAN": {"J_m2": 0.33, "percent_of_the_clean_work": 12.0}}, "agreement": "The methods agree on the sign. In r²SCAN, PBEsol and RPBE it raises the work of this parting, which isn't the easiest. They span 0.33 eV, or 24% of the largest."}, "notes_on_the_results": {"doubts": ["The clean Cu parts more easily within itself, so this isn't where the joint would break, and its own atoms may also gain by staying on the other face.", "So its faces are metastable, and the value of a guest that disturbs them is unsure by up to about 0.7 eV.", "The bare Si3N4 is rough and soft. "]}}, "structure": {"about": "The lowest form at the interface, relaxed in r²SCAN, in Å, from the guest outwards. The interface is normal to z.", "cell": [[7.585, 0.0, 0.0], [-3.792, 6.569, 0.0], [0.0, 0.0, 25.863]], "atoms": "Rh 0.00 0.00 0.00; N 0.01 1.50 1.46; Si -1.00 -1.63 1.37; Cu -1.17 0.87 -2.02; Cu 0.13 -1.39 -2.07; Cu -2.52 0.15 0.02; Cu 1.53 -2.04 0.02; Cu 2.55 0.32 0.02; Cu 1.38 0.89 -2.06; Cu -1.06 2.41 0.04; Si 1.65 2.09 1.40; Si -0.83 0.93 2.87; N 0.31 -2.79 1.43; N -1.01 -0.78 2.91; Cu -2.37 -1.32 -2.02; Cu 2.67 -1.31 -1.99; Cu 0.12 3.09 -2.05; N -2.42 1.60 2.78; N 3.78 -0.43 1.42; N 2.40 1.59 2.89; Cu -1.13 -0.59 -4.10; Cu -3.69 0.91 -2.03; Cu 1.40 -0.59 -4.09; Cu -2.39 3.04 -2.02; Si 3.55 -2.15 1.39; Cu 0.11 1.60 -4.09; Cu -3.77 2.42 0.01; Si 1.17 -3.25 2.86; N -0.01 1.38 4.34; N 2.76 -2.57 2.89; Si -1.02 -1.75 4.33; Si -3.81 0.55 2.85; Cu 0.13 -2.80 -4.12; Cu -2.40 1.60 -4.11; Si 1.57 2.08 4.34; Cu 2.65 1.60 -4.12; N 0.38 -2.77 4.33; Cu 2.64 -2.77 -4.09; Cu 3.92 -0.59 -4.07; N 3.76 -0.37 4.33; Si -0.83 0.91 5.79; N -1.00 -0.81 5.79; Si 3.59 -2.09 4.33; N 5.20 -2.74 1.24; Cu 0.13 0.14 -6.15; Cu -4.95 3.05 -2.07; N -2.41 1.60 5.77; N 2.38 1.59 5.79; Cu -1.15 -2.05 -6.15; Cu -2.40 0.13 -6.16; Cu 1.39 -2.05 -6.15; Cu -1.14 2.34 -6.17; Cu 2.65 0.14 -6.15; Cu 1.39 2.34 -6.16; Si 1.18 -3.25 5.78; N 2.76 -2.55 5.79; Si -3.80 0.57 5.78; Cu 5.18 -2.77 -4.08; N 5.17 -2.78 4.30; N 0.00 1.37 7.24; Si -1.02 -1.75 7.25; Cu -3.67 2.32 -6.18; Cu 3.92 -2.05 -6.15; Si 1.58 2.07 7.25; N 0.38 -2.77 7.24; N 3.77 -0.37 7.23; Cu 0.12 -1.32 -8.20; Cu -1.13 0.87 -8.21; Si 3.59 -2.10 7.25; Cu 1.39 0.87 -8.20; Cu -2.40 -1.34 -8.24; Cu 2.66 -1.33 -8.20; Si -0.82 0.91 8.69; N -1.00 -0.81 8.70; Cu 0.14 3.07 -8.25; Cu -3.67 0.85 -8.22; Cu -2.41 3.07 -8.22; N 2.39 1.59 8.70; N -2.41 1.60 8.71; N 5.18 -2.78 7.25; Si 1.19 -3.26 8.69; N 2.77 -2.55 8.70; Si -3.80 0.57 8.69; Cu -4.95 3.07 -8.24; N 0.01 1.38 10.13; Cu 1.39 -0.59 -10.22; Cu -1.15 -0.60 -10.27; Si -1.03 -1.75 10.18; Cu 0.17 1.61 -10.26; N 0.37 -2.77 10.13; Si 1.60 2.07 10.18; Cu 0.09 -2.76 -10.26; Cu -2.40 1.60 -10.24; Cu 2.65 1.61 -10.28; N 3.78 -0.39 10.13; Cu 2.67 -2.79 -10.28; Cu 3.91 -0.64 -10.26; Si 3.59 -2.11 10.18; Si -0.79 0.89 11.57; N -1.01 -0.80 11.61; N 5.18 -2.78 10.22; N -2.41 1.60 11.58; N 2.40 1.58 11.61; Si 1.19 -3.22 11.57; Cu 5.18 -2.78 -10.55; Si -3.83 0.55 11.57; N 2.76 -2.56 11.61; Cu 0.17 0.17 -12.23; Cu 1.34 -2.03 -12.23; Cu -1.04 2.27 -12.25; Cu -2.51 0.08 -12.25; Cu 2.66 0.08 -12.23; Cu -1.11 -1.96 -12.61; Cu 1.45 2.25 -12.61; Cu -3.67 2.44 -12.25; Cu 3.82 -2.08 -12.61"}, "run_times": ["relaxations with the learned potential PET-MAD, which propose the guest's sites, 3 runs (108 to 116 atoms): 163 to 227 s each on 16 vCPUs (AMD EPYC).", "r²SCAN relaxation, 21 runs (108 to 117 atoms): 95 to 1,576 s each on 8 vCPUs (AMD EPYC, AMD EPYC 9755, Intel Xeon).", "r²SCAN single point, with a search for lower electronic states, in the DFT code, 3 runs (108 to 116 atoms): 29 to 62 s each on one H200.", "r²SCAN single point, with a search for lower electronic states, in the DFT code, 12 runs (108 to 117 atoms): 615 to 1,312 s each on 16 vCPUs (AMD EPYC, AMD EPYC 9755, Intel Xeon).", "PBEsol stresses of the perfect crystal, for its lattice, in the DFT code (1 atoms): 4 s on 16 vCPUs (AMD EPYC).", "PBEsol single point, with a search for lower electronic states, in the DFT code, 5 runs (108 to 117 atoms): 313 to 922 s each on 16 vCPUs (AMD EPYC 9755, Intel Xeon).", "PBEsol single point, with a search for lower electronic states, in the DFT code, 2 runs (108 to 116 atoms): 22 to 25 s each on one H200.", "RPBE stresses of the perfect crystal, for its lattice, in the DFT code (1 atoms): 5 s on 16 vCPUs (AMD EPYC).", "RPBE single point, with a search for lower electronic states, in the DFT code, 5 runs (108 to 117 atoms): 507 to 897 s each on 16 vCPUs (AMD EPYC, Intel Xeon, Intel Xeon 6975P-C).", "RPBE single point, with a search for lower electronic states, in the DFT code (108 atoms): 30 s on one H100.", "RPBE single point, with a search for lower electronic states, in the DFT code, 2 runs (116 atoms): 24 to 31 s each on one H200.", "r²SCAN relaxation (117 atoms): 450 s on 16 vCPUs (AMD EPYC).", "PBEsol single point, with a search for lower electronic states, in the DFT code (116 atoms): 34 s on one H100."]}